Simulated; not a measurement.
{"formula": "Au3InSn", "space_group": "P2_1/m", "property": "Bader charges", "method": {"name": "r²SCAN, with Bader's analysis of the density", "program": "our DFT code", "known_error": "In our tests on over 100 crystals, our DFT code's and VASP's mean charges of an element differed by 0.01 e in the median, and by about 0.3 e at most, in perchlorates, where our DFT code's match a calculation with all the electrons."}, "notes": ["A Bader charge is not an oxidation state: in a salt it's usually smaller, and in an alloy it also counts how the atoms share the space.", "Our own script averages the atoms' charges, and gives any maximum of the density on a bond between two like atoms of a non-metal or metalloid to those atoms.", "Electrons between the atoms, as in an electride, count as an atom's unless the density has a maximum there.", "The values leave out spin–orbit coupling."], "structure": {"cell": {"a": 5.488, "b": 7.106, "c": 5.687, "beta": 105.86}, "sites": [["Au", "2e", 0.0222, 0.25, 0.2917], ["Au", "4f", 0.3066, 0.5508, 0.122], ["In", "2e", 0.5706, 0.25, 0.4144], ["Sn", "2e", 0.1648, 0.25, 0.7909]], "relaxed_in": "r²SCAN", "starting_structure": "a calculated one from the Alexandria database"}, "values": {"mean_charges_e": {"Au": -0.52, "In": 0.79, "Sn": 0.78}, "mean_basin_volumes_Å3": {"Au": 22.6, "In": 18.7, "Sn": 20.3}}, "ground_state": {"method": "r²SCAN", "program": "our DFT code", "energy_above_hull_meV_per_atom": 65, "magnetic_order": "none"}, "notes_on_the_results": {"notes": ["The remaining notes are on the crystal's structure and ground state.", "Another structure of this formula, one from Alexandria in space group Pmmn, lies 37 meV per atom below the crystal."]}, "run_times": {"this_property": ["Our DFT code, r²SCAN single point with Bader charges (10 atoms, 432 k-points): 21 s on 16 vCPUs (Intel Xeon)."]}}